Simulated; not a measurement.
{"formula": "NaBa3SbO6", "space_group": "R-3c", "property": "lattice thermal conductivity", "of": {"temperature_K": 600}, "method": {"name": "the phonons' Boltzmann equation with three-phonon, four-phonon and isotope scattering, and wave-like tunnelling between branches, on forces from r²SCAN", "program": "The DFT code, phono3py 4.13 and FourPhonon 1.3, with our own scripts for the force constants", "known_error": "In our test of r²SCAN near 300 K on 7 crystals with such strongly damped phonons, it was typically a factor of 1.4 from the measured value, and mostly too low."}, "notes": ["The crystal is taken as perfectly ordered, and any mixing of its elements on one kind of site, as in a solid solution, would usually lower the conductivity, and greatly if their masses differ widely.", "The conductivity is a mean over directions, for the perfect lattice as it is at 0 K, whether or not that survives to this temperature.", "The force constants were fitted to the forces in 64 randomly displaced supercells, with Born charges found by perturbation theory with r²SCAN.", "The strongest bonds set the cubic forces' share, which says little of a loosely held atom.", "The carriers' medians are weighted by the heat that each mode carries, and that of the free path needn't be the product of the other two. These medians follow whichever modes still carry the heat, so more scattering can raise them.", "Branches are counted from the lowest at each wavevector.", "The phonons' mesh has 375 wavevectors, and a listed mode's share of the heat is that of all its equivalent wavevectors together. The modes nearest Γ also stand for the longer waves that the mesh misses, so their shares, and those of the lowest frequencies, depend on the mesh.", "Tunnelling between branches is in the conductivity, and is left out of the shares of the heat and of the medians.", "Wavevectors q are in the reciprocal axes of the conventional cell.", "The values leave out spin–orbit coupling.", "The remaining notes are on the crystal's structure and ground state.", "The gap in r²SCAN is typically 20 to 30% too narrow, by our tests."], "caution": "Some of these results are doubtful; see the notes after them.", "structure": {"cell": {"a": 10.283, "c": 11.958}, "sites": [["Na", "6a", 0, 0, 0.25], ["Ba", "18e", 0.3502, 0, 0.25], ["Sb", "6b", 0, 0, 0], ["O", "36f", 0.0176, 0.1677, 0.4012]], "relaxed_in": "r²SCAN", "starting_structure": "a calculated one from the Materials Project"}, "values": {"conductivity_W_per_m_K": 2.1, "conductivity_by_axis_W_per_m_K": {"a": 1.9, "b": 1.9, "c": 2.4}, "isotopically_pure_conductivity_W_per_m_K": 2.1, "conductivity_in_100_nm_grains_W_per_m_K": 1.7, "conductivity_by_axis_within_one_100_nm_grain_W_per_m_K": {"a": 1.6, "b": 1.6, "c": 1.9}, "frequency_below_which_heat_is_carried_in_100_nm_grains_cm-1": {"50%": 55, "90%": 204}, "percent_of_heat_by_the_lowest_three_branches_in_100_nm_grains": 68, "lattice_thermal_diffusivity_mm2_per_s": 0.86, "isochoric_heat_capacity_MJ_per_m3_K": 2.39, "heat_carriers": {"median_free_path_nm": 19, "median_speed_km_per_s": 2.5, "median_lifetime_ps": 7.1, "percent_of_heat_capacity_that_carries_half_the_heat": 0.66}, "frequency_below_which_heat_is_carried_cm-1": {"50%": 46, "90%": 150}, "percent_of_heat_by_frequency_cm-1": {"0 to 50": 54, "50 to 100": 27, "100 to 150": 10, "150 to 200": 2, "200 to 250": 0, "250 to 300": 1, "300 to 350": 1, "350 to 400": 1, "over 400": 5}, "percent_of_heat_by_branch": {"1": 20, "2": 27, "3": 28, "4": 2, "5": 1, "6": 0, "7 to 66": 23}, "modes_that_carry_the_most_heat": [{"branch": 3, "at": "q = (1/5, 0, 0)", "equivalent_wavevectors": 6, "frequency_cm-1": 38, "speed_km_per_s": 5.0, "lifetime_ps": 13, "percent_of_heat": 6.7}, {"branch": 3, "at": "q = (0, 0, 1/5)", "equivalent_wavevectors": 2, "frequency_cm-1": 28, "speed_km_per_s": 5.0, "lifetime_ps": 44, "percent_of_heat": 5.6}, {"branch": 2, "at": "q = (1/5, 0, 0)", "equivalent_wavevectors": 6, "frequency_cm-1": 20, "speed_km_per_s": 2.7, "lifetime_ps": 27, "percent_of_heat": 4.1}, {"branch": 2, "at": "q = (1/5, 0, 1/5)", "equivalent_wavevectors": 6, "frequency_cm-1": 28, "speed_km_per_s": 2.9, "lifetime_ps": 26, "percent_of_heat": 3.6}, {"branch": 3, "at": "q = (1/5, 0, 1/5)", "equivalent_wavevectors": 6, "frequency_cm-1": 44, "speed_km_per_s": 4.5, "lifetime_ps": 10, "percent_of_heat": 3.5}, {"branch": 2, "at": "q = (0, 1/5, 1/5)", "equivalent_wavevectors": 6, "frequency_cm-1": 27, "speed_km_per_s": 2.8, "lifetime_ps": 25, "percent_of_heat": 3.3}, {"branch": 3, "at": "q = (0, 1/5, 1/5)", "equivalent_wavevectors": 6, "frequency_cm-1": 46, "speed_km_per_s": 4.7, "lifetime_ps": 8.5, "percent_of_heat": 3.1}, {"branch": 1, "at": "q = (1/5, 0, 0)", "equivalent_wavevectors": 6, "frequency_cm-1": 19, "speed_km_per_s": 2.5, "lifetime_ps": 14, "percent_of_heat": 1.8}], "heat_capacity_weighted_anharmonic_linewidth_percent_of_frequency": 4.8, "cubic_forces_at_classical_thermal_displacements_percent_of_harmonic": 24, "four_phonon_percent_of_heat_carrying_phonons_scattering": 10, "tunnelling_percent_of_conductivity": 17}, "ground_state": {"method": "r²SCAN", "program": "dft", "energy_above_hull_meV_per_atom": 0, "magnetic_order": "none"}, "notes_on_the_results": {"notes": ["The conductivity would be 10% higher without four-phonon scattering, and unchanged in the relaxation-time approximation.", "Our own correction for the longest sound waves, which phono3py's mesh samples poorly, gives 12% of the conductivity.", "The grains' walls are taken to scatter every phonon. The conductivity in grains includes 0.35 W/(m K) of tunnelling, which was calculated again with the walls' scattering added to the modes' widths. The values by axis within one grain include tunnelling.", "Tunnelling isn't calculated again for the mean values without four-phonon scattering and with one isotope of each element, but is held at 0.35 W/(m K).", "By the fitted force constants, the lowest optical mode at Γ is 80 cm⁻¹, with 98% of its kinetic energy on Ba; and the lowest mode of the waves that double the cell, at q = (1/2, 0, 1/2), is 60 cm⁻¹, with 78% of its kinetic energy on Ba and 11% on Sb. A mode can be low because its atoms are heavy, so these shares needn't show which atom is held most loosely.", "At 600 K its phonons are strongly damped. Heat then also shifts their frequencies, which is left out, and can change the value by a third or more.", "A separate calculation of its harmonic spectrum, by frozen waves, found no imaginary mode at its own wavevectors."]}, "run_times": {"this_property": ["Drawing of randomly displaced supercells: 2 s on 4 vCPUs (AMD EPYC).", "r²SCAN single point, 68 runs: from 8 s (110 atoms, 2 k-points) to 34 s (110 atoms, 2×2×2 k-mesh) on 16 vCPUs (AMD EPYC), summing to 17 min.", "r²SCAN DFPT permittivity and Born charges with their ground state (22 atoms, 32 k-points, further k-points of its own for the field's response): 14 s on 16 vCPUs (AMD EPYC).", "phono3py and FourPhonon, phonon Boltzmann transport with three-phonon scattering and randomly sampled four-phonon processes, after a fit of force constants to given forces (22 atoms, 375 three-phonon q-points): 8.5 min on 16 vCPUs (Intel Xeon).", "Together these used 6.8 vCPU-hours."]}}